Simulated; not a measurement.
{"formula": "Cs2MnV2O6Br2", "space_group": "Cmm2", "property": "orbital make-up of the electronic states", "method": {"name": "r²SCAN+U (U = 1.7 eV on Mn and 1 eV on V), with Löwdin's projections of the states", "program": "our DFT code", "known_error": "In our tests on eleven compounds of Cr to Ni, VASP's U, which acts on other orbitals than our DFT code's, gave the d states 1 to 9 points more of the valence edge, in one made the lowest empty state another band's, and moved the d states' centre up by up to 0.4 eV and the anion's p down by up to 0.6 in the five where those were compared, while another choice of orbitals often changes a share by 10 to 60% of itself."}, "notes": ["Our DFT code projects the states on free atoms' orbitals, made orthogonal by Löwdin's method, and our own script averages over energy, so counts and shares are approximate.", "A shell's centre is the mean energy of the middle 80% of its filled states, over all its element's atoms, and its marks are the means around their 10% and 90% points. Its count includes its share of the bonds, so a formally empty shell has one too.", "What a shell has below the lowest energy that is counted, as in the 2s bands of N, O and F, is left out, so its count can be short.", "Energies are from the valence-band top, and states are counted down to −12 eV, or −17 for Cs 5p. A shell may have gaps between its marks, so its centre is a mean and needn't be a level. Weight in a distant band can pull a mark far out, and the centre too.", "The U lowers the filled states of the shell that it acts on and raises the empty ones, so these figures depend on its size.", "The shares of the highest filled and the lowest empty state are means over any states that are degenerate with them. Those within 0.3 eV can differ, since a flatter band nearby can outweigh that state.", "The rest of the states lies in shells that aren't named, such as most elements' outer s, or in no orbital, as between the atoms. Most metals' empty p shells aren't projected on, so their neighbours' counts and shares take in part of that weight.", "The empty d shell of Cs isn't projected on, so the other atoms' shares take in part of that weight.", "These states are calculated without spin–orbit coupling, which would split Br 4p and Cs 5p.", "The remaining notes are on the crystal's structure and ground state.", "In our tests on oxides of divalent Mn or Ni, the gap in r²SCAN with a U was mostly too narrow, by up to 1.8 eV.", "r²SCAN+U can choose the wrong magnetic order, or give one to a crystal that really has none."], "structure": {"cell": {"a": 5.671, "b": 17.862, "c": 5.724}, "sites": [["Cs", "4e", 0, 0.3656, 0], ["Mn", "2a", 0, 0, 0.467], ["V", "4e", 0, 0.1999, 0.4943], ["O", "4c", 0.25, 0.25, 0.3833], ["O", "4e", 0, 0.1117, 0.3972], ["O", "4e", 0, 0.2018, 0.7769], ["Br", "2a", 0, 0, 0.9275], ["Br", "2b", 0, 0.5, 0.4745]], "relaxed_in": "r²SCAN+U (U = 1.7 eV on Mn and 1 eV on V)", "starting_structure": "a calculated one from the Materials Project"}, "values": {"filled_shells": {"Cs 5p": {"electrons_per_atom": 6.0, "centre_eV": -6.83, "lower_mark_eV": -6.9, "upper_mark_eV": -6.4}, "Mn 3d": {"electrons_per_atom": 5.1, "centre_eV": -2.56, "lower_mark_eV": -4.1, "upper_mark_eV": -0.5}, "V 3d": {"electrons_per_atom": 2.9, "centre_eV": -4.17, "lower_mark_eV": -5.3, "upper_mark_eV": -2.5}, "O 2p": {"electrons_per_atom": 4.8, "centre_eV": -3.25, "lower_mark_eV": -5.1, "upper_mark_eV": -1.7}, "Br 4p": {"electrons_per_atom": 5.7, "centre_eV": -1.21, "lower_mark_eV": -3.0, "upper_mark_eV": -0.5}}, "shares_within_0.3_eV_of_the_valence_band_top_percent": {"Mn 3d": 38, "Br 4p": 32, "O 2p": 23, "V 3d": 3, "the rest": 4}, "shares_within_0.3_eV_of_the_conduction_band_bottom_percent": {"V 3d": 73, "O 2p": 23, "Mn 3d": 1, "the rest": 3}, "shares_of_the_highest_filled_state_percent": {"Mn 3d": 42, "O 2p": 26, "Br 4p": 25, "V 3d": 3, "the rest": 4}, "shares_of_the_lowest_empty_state_percent": {"V 3d": 74, "O 2p": 21, "the rest": 5}}, "ground_state": {"method": "r²SCAN+U", "program": "our DFT code", "energy_above_hull_meV_per_atom": 11, "magnetic_order": "antiferromagnetic"}, "notes_on_the_results": {"notes": ["The highest energy at which Cs 5p holds most of the states is −6.71 eV, and the next band begins 1.25 eV above that."]}, "run_times": {"this_property": ["Our DFT code, r²SCAN+U single point with density of states (26 atoms, 48 k-points, 7×7×7 k-mesh for the density of states, spin-polarised): 3.5 min on 16 vCPUs (AMD EPYC)."]}}